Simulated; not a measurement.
{"formula": "NaBa2PuO6", "space_group": "Fm-3m", "property": "magnetic ordering temperature, exchange couplings and magnons", "method": {"name": "r²SCAN+U (U = 1 eV on Pu) fit to collinear orders' energies, with a classical Monte Carlo", "program": "The DFT code and UppASD 6.0.2", "known_error": "Our tests had too few crystals with such spins to give its error."}, "notes": ["These values belong to the calculated collinear order, which may well not be the real one, and another order would have others.", "The couplings are from the energies of collinear orders, with the relaxed crystal held. 10 runs were made, in cells of up to 40 atoms. The k-meshes have 16 to 36 points.", "The Curie–Weiss temperature is much rougher than an ordering temperature, and can have the wrong sign where couplings compete.", "With the same couplings, quantum spins S would have mean-field and Curie–Weiss temperatures (S + 1)/S times as large as these classical ones.", "With a U the couplings and magnons may still be too strong. Classical spins order too low, which can hide that in the temperature.", "The remaining notes are on the crystal's structure and ground state.", "With spin–orbit coupling a gap in r²SCAN+U is usually too narrow, so it needn't be nearer the real one than the gap without.", "r²SCAN+U can choose the wrong magnetic order, or give one to a crystal that really has none."], "caution": "Some of these results are doubtful; see the notes after them.", "values": {"neel_temperature_K": null}, "structure": {"cell": {"a": 8.522}, "sites": [["Na", "4a", 0, 0, 0], ["Ba", "8c", 0.25, 0.25, 0.25], ["Pu", "4b", 0.5, 0.5, 0.5], ["O", "24e", 0.2663, 0, 0]], "relaxed_in": "r²SCAN+U (U = 1 eV on Pu)", "starting_structure": "a guess, made by putting other elements into another crystal's structure, and relaxing or resizing it with learned potentials"}, "ground_state": {"method": "r²SCAN+U", "program": "dft", "energy_above_hull_meV_per_atom": 12, "magnetic_order": "antiferromagnetic"}, "notes_on_the_results": {"notes": ["Because of the f moments of Pu, none of the figures below is given as a value.", "They are fitted to E = −Σ J e·e over pairs of unit vectors, so a positive J favours parallel spins. There are 2 couplings, out to 8.5 Å, which take in those of longer bonds. The fit misses the energies by 0.00 meV per spin, where those energies span 0.99 meV per spin. The spins are Pu 1.0 μB, by the orders' net moments. Spin–orbit coupling is left out, and the functional describes the f moments of Pu badly, so what follows may be far from the truth.", "The chief couplings in meV, each with the first atom's number of such neighbours and how their spins lie: Pu–Pu −0.12 (12 at 6.03 Å, 67% opposed), −0.01 (6 at 8.52 Å, parallel).", "All of one atom's couplings add up to: Pu +0.44 meV. In such a sum each counts as positive where it favours this order. In the model, parallel spins lie 0.98 meV per spin above this order, with the structure held.", "Cooled in UppASD, the model ends in another collinear order, 0.02 meV per spin below this order. That gain is 6.9% of the cooled state's energy. In that state the Pu–Pu pairs at 6.03 Å that are opposed in this order have a mean cosine of −0.50, and the Pu–Pu pairs at 6.03 Å that are parallel in this order have a mean cosine of 0.00.", "In a classical Monte Carlo (UppASD) the cooled state orders at 0.67 K, against 1.8 K in mean field. That state isn't the collinear order that was calculated. The Curie–Weiss temperature is −5.9 K for these classical spins.", "The remaining notes are on the crystal's structure and ground state.", "The crystal lies 12 meV per atom above another structure of this formula, one from Alexandria in space group P2_1/c.", "The ground state's moments on plutonium are the spins alone, without the orbital moments that spin–orbit coupling brings. The real moments on plutonium, and their order, may be quite different, or they may vanish."]}, "run_times": {"this_property": ["r²SCAN+U single point, 6 runs (spin-polarised): from 52 s (20 atoms, 36 k-points) to 2.6 min (40 atoms, 16 k-points) on 4 vCPUs (Intel Xeon), summing to 8.4 min.", "r²SCAN+U single point, 4 runs (40 atoms, 16 k-points, spin-polarised): 18 to 69 s each on 16 vCPUs, summing to 3.3 min.", "UppASD, classical Heisenberg Monte Carlo temperature scan with the model's ground state (2 spins and 18 couplings per cell, supercells of some thousands of spins): 20 s on 16 vCPUs (Intel Xeon).", "Together these used 92 vCPU-minutes."]}}